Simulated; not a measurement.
{"formula": "K3Pu2O5F2", "space_group": "P-1", "property": "orbital make-up of the electronic states", "method": {"name": "r²SCAN+U (U = 1 eV on Pu), with Löwdin's projections of the states", "program": "dft", "known_error": "We haven't tested it with a U on an f shell, and without a U another choice of orbitals often changes a share by 10 to 60% of itself, and typically moves a centre by 0.1 eV, or by 0.3 for an early metal's d and 0.7 for a metal's p."}, "notes": ["The DFT code projects the states on free atoms' orbitals, made orthogonal by Löwdin's method, and our own script averages over energy, so counts and shares are approximate.", "A shell's centre is the mean energy of the middle 80% of its filled states, over all its element's atoms, and its marks are the means around their 10% and 90% points. Its count includes its share of the bonds, so a formally empty shell has one too.", "What a shell has below the lowest energy that is counted, as in the 2s bands of N, O and F, is left out, so its count can be short.", "Energies are from the valence-band top, and states are counted down to −12 eV, or −17 for K 3p. A shell may have gaps between its marks, so its centre is a mean and needn't be a level. Weight in a distant band can pull a mark far out, and the centre too.", "The U lowers the filled states of the shell that it acts on and raises the empty ones, so these figures depend on its size.", "In reality the 5f states of Pu are much changed by spin–orbit coupling and by correlation, which are left out, so their figures are only a rough guide.", "The shares of the highest filled and the lowest empty state are means over any states that are degenerate with them. Those within 0.3 eV can differ, since a flatter band nearby can outweigh that state.", "The rest of the states lies in shells that aren't named, such as most elements' outer s, or in no orbital, as between the atoms. Most metals' empty p shells aren't projected on, so their neighbours' counts and shares take in part of that weight.", "The d shell of Pu is wide enough to take in part of the neighbours' states, so its weight in the filled states can be too high.", "The remaining notes are on the crystal's structure and ground state.", "With spin–orbit coupling a gap in r²SCAN+U is usually too narrow, so it needn't be nearer the real one than the gap without.", "r²SCAN+U can choose the wrong magnetic order, or give one to a crystal that really has none.", "With a U, an order of the f orbitals can distort a crystal far more than it really does."], "caution": "The crystal's structure or ground state is in some doubt; see the notes after the results.", "values": {"filled_shells": {"K 3p": {"electrons_per_atom": 6.0, "centre_eV": -12.78, "lower_mark_eV": -12.9, "upper_mark_eV": -12.6}, "Pu 6d": {"electrons_per_atom": 1.5, "centre_eV": -3.42, "lower_mark_eV": -4.5, "upper_mark_eV": -1.9}, "Pu 5f": {"electrons_per_atom": 4.7, "centre_eV": -1.65, "lower_mark_eV": -3.3, "upper_mark_eV": -0.3}, "O 2p": {"electrons_per_atom": 4.7, "centre_eV": -2.46, "lower_mark_eV": -3.9, "upper_mark_eV": -1.0}, "F 2p": {"electrons_per_atom": 5.6, "centre_eV": -4.26, "lower_mark_eV": -4.7, "upper_mark_eV": -3.4}}, "shares_within_0.3_eV_of_the_valence_band_top_percent": {"Pu 5f": 63, "O 2p": 31, "Pu 6d": 1, "F 2p": 1, "the rest": 4}, "shares_within_0.3_eV_of_the_conduction_band_bottom_percent": {"Pu 5f": 88, "O 2p": 8, "Pu 6d": 1, "the rest": 3}, "shares_of_the_highest_filled_state_percent": {"Pu 5f": 64, "O 2p": 32, "the rest": 4}, "shares_of_the_lowest_empty_state_percent": {"Pu 5f": 92, "O 2p": 4, "the rest": 3}}, "structure": {"cell": {"a": 6.046, "b": 6.085, "c": 11.612, "alpha": 75.02, "beta": 89.9, "gamma": 89.82}, "sites": [["K", "2i", 0.2421, 0.0531, 0.375], ["K", "2i", 0.245, 0.4226, 0.626], ["K", "2i", 0.2491, 0.2469, 0.9995], ["Pu", "2i", 0.2504, 0.6533, 0.1925], ["Pu", "2i", 0.2513, 0.8408, 0.8112], ["O", "2i", 0.0043, 0.4032, 0.2088], ["O", "2i", 0.0072, 0.902, 0.1832], ["O", "2i", 0.2624, 0.7141, 0.001], ["O", "2i", 0.4932, 0.8997, 0.1919], ["O", "2i", 0.4939, 0.3993, 0.2179], ["F", "2i", 0.2336, 0.9913, 0.6056], ["F", "2i", 0.2374, 0.5917, 0.3966]], "relaxed_in": "r²SCAN+U (U = 1 eV on Pu)", "starting_structure": "a calculated one from the Alexandria database"}, "ground_state": {"method": "r²SCAN+U", "program": "dft", "energy_above_hull_meV_per_atom": 87, "magnetic_order": "antiferromagnetic"}, "notes_on_the_results": {"notes": ["The highest energy at which K 3p holds most of the states is −12.51 eV, and the next band begins 7.70 eV above that.", "The remaining notes are on the crystal's structure and ground state.", "The crystal's relaxation began in space group I4/mmm with 12 atoms in the primitive cell, and didn't keep that symmetry.", "The ground state's moments on plutonium are the spins alone, without the orbital moments that spin–orbit coupling brings. The real moments on plutonium, and their order, may be quite different, or they may vanish.", "The electrons with a U may settle in several states, and this is the lowest that a search found in this cell."]}, "run_times": {"this_property": ["r²SCAN+U single point with density of states (48 atoms, 45 k-points, 250-point k-mesh for the density of states, spin-polarised): 39 min on 16 vCPUs (Intel Xeon)."]}}